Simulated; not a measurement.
{"material": "amorphous Al₀.₆Hf₀.₄O₁.₇ on GaP", "family": "amorphous insulators on silicon, germanium and other cubic channels", "design": {"channel": "GaP", "host": "Al", "guest": "Hf", "share": 0.4, "nitrogen": 0}, "what": "one periodic stack of amorphous Al₀.₆Hf₀.₄O₁.₇ and GaP(001), with two interfaces", "formula": "Al30Ga48Hf20O97P40", "method": "A stack is periodic, with two abrupt interfaces on GaP(001), and has no native oxide, interlayer, hydrogen or fixed charge. Both of the channel's faces end in Ga. The insulator has just enough extra anions to take the electrons of the faces' cut bonds. The insulator was melted and quenched between the faces by the learned potential PET-MAD, with every mass set to 25 u, under restraints that keep the channel whole, its back bonds free of anions, the anions apart and the film unpolarised. Then r²SCAN relaxed it for up to about eight steps at one k-point, with the channel's inner planes held, and lined up the two sides by the potentials at their atoms. The insulator's edges are medians over 6 cells of the glass alone, which PET-MAD quenched and r²SCAN relaxed. They are from PBE0 with 1/ε∞ of exact exchange, in one snapshot of PET-MAD's zero-point and 300 K vibrations. The channel's edges are HSE06's at r²SCAN's lattice, with the valence edge raised as spin–orbit coupling raises r²SCAN's. The code is our DFT code, but for the channel's lattice and spin–orbit shift and the glass's ε∞, which are VASP's.", "check_against_measurements": {"summary": "This method failed its check, against internal photoemission from one group on 12 channels and photoemission from seven groups on silicon. Between channels, a change in the insulator's conduction edge over the channel's valence edge was 0.68 eV off (root mean square), where 0.5 was allowed and predicting no change gives 0.70. A change of insulator was 0.69 eV off for electrons, against 0.64, and 0.87 for holes, against 0.92. Without silica, both were about twice as far off as predicting no change. Against internal photoemission, the conduction edges of insulators other than silica lay 0.5 eV too low on silicon, on average, and 0.5 eV too high on germanium. Barriers for holes were 0.7 eV too high on average, and Al₂O₃'s and HfO₂'s on silicon 0.9 to 2.3 eV too high. Nine of the alloy channels weren't compared, SiGe among them. The channel's gap, which the barrier for electrons subtracts, is unchecked, as are the density, the permittivity and the bonds.", "properties": {}}, "caveats": ["The potential feels no long-range field, and it sets where the ions near the interface end up, and so the interface's dipole. Melting eight pairs again in r²SCAN moved their mean barriers by up to 0.7 eV, and the standard errors leave that out.", "A stack has a gap if r²SCAN gives it over 0.3 eV at its one k-point. The others are averaged in, and the mean is unsound if they are the majority.", "By our own rule, a cell is partly crystallised if its cations' strongest Bragg peak is over half a perfect crystal's. Glassy ones have 0.15 to 0.4 of it, and some lie between.", "The hybrid's gaps of these glasses can miss those of real films by about 2 eV either way. Silica's is 9.9 eV against a measured 8.9 (Afanas'ev and Stesmans, 2000)."], "against_photoemission": "This very pair wasn't compared. In the check's Al₂O₃ on GaP, the insulator's conduction edge over the channel's valence edge is 0.21 eV below one group's measured value, and the barrier for holes is 1.27 eV above what follows from that group's gap of the insulator. This design may miss by another amount.", "this_stack": {"electron_barrier_ev": 1.967, "hole_barrier_ev": 2.608, "r2scan_gap_at_one_k_point_ev": 2.281}, "mean_of_all_stacks": {"electron_barrier_ev": 1.929, "hole_barrier_ev": 2.645, "percent_with_a_gap": 100.0}, "partly_crystallised": false, "strongest_bragg_peak_of_the_cations": 0.198, "mean_atom_of_the_channel_faces": {"bonds_to_insulator_anions": 2.062, "bonds_to_insulator_cations": 0.25, "bonds_along_the_face": 0.0, "share_with_under_four_bonds": 0.0}, "largest_force_left_ev_angstrom": 0.134, "quench_ps": 13.8, "structure_from_learned_potential": {"lattice_angstrom": [[10.9, 0.0, 0.0], [0.0, 10.9, 0.0], [0.0, 0.0, 30.504]], "sites_fractional": [["Ga", 0.016, 0.9887, 0.4568], ["Ga", 0.2298, 0.2248, 0.4468], ["Ga", 0.9646, 0.4949, 0.4492], ["Ga", 0.2802, 0.7678, 0.4594], ["Ga", 0.4931, 0.9993, 0.4474], ["Ga", 0.7576, 0.2626, 0.4455], ["Ga", 0.5028, 0.5001, 0.4387], ["Ga", 0.7286, 0.7318, 0.4355], ["P", 0.1183, 0.3775, 0.4079], ["P", 0.3734, 0.1256, 0.4028], ["P", 0.1314, 0.865, 0.409], ["P", 0.3653, 0.6285, 0.4041], ["P", 0.6245, 0.366, 0.3988], ["P", 0.8781, 0.1134, 0.4085], ["P", 0.6217, 0.884, 0.4003], ["P", 0.8739, 0.6224, 0.3978], ["Ga", 0.9986, 0.2472, 0.3605], ["Ga", 0.2464, 0.9946, 0.3592], ["Ga", 0.0058, 0.7521, 0.3583], ["Ga", 0.2448, 0.4992, 0.3597], ["Ga", 0.497, 0.2462, 0.356], ["Ga", 0.754, 0.003, 0.3579], ["Ga", 0.4945, 0.7488, 0.3582], ["Ga", 0.7471, 0.4955, 0.3552], ["P", 0.125, 0.125, 0.3127], ["P", 0.375, 0.375, 0.3127], ["P", 0.125, 0.625, 0.3127], ["P", 0.375, 0.875, 0.3127], ["P", 0.625, 0.125, 0.3127], ["P", 0.875, 0.375, 0.3127], ["P", 0.625, 0.625, 0.3127], ["P", 0.875, 0.875, 0.3127], ["Ga", 0.0, 0.0, 0.268], ["Ga", 0.25, 0.25, 0.268], ["Ga", 0.0, 0.5, 0.268], ["Ga", 0.25, 0.75, 0.268], ["Ga", 0.5, 0.0, 0.268], ["Ga", 0.75, 0.25, 0.268], ["Ga", 0.5, 0.5, 0.268], ["Ga", 0.75, 0.75, 0.268], ["P", 0.125, 0.375, 0.2233], ["P", 0.375, 0.125, 0.2233], ["P", 0.125, 0.875, 0.2233], ["P", 0.375, 0.625, 0.2233], ["P", 0.625, 0.375, 0.2233], ["P", 0.875, 0.125, 0.2233], ["P", 0.625, 0.875, 0.2233], ["P", 0.875, 0.625, 0.2233], ["Ga", 0.0, 0.25, 0.1787], ["Ga", 0.25, 0.0, 0.1787], ["Ga", 0.0, 0.75, 0.1787], ["Ga", 0.25, 0.5, 0.1787], ["Ga", 0.5, 0.25, 0.1787], ["Ga", 0.75, 0.0, 0.1787], ["Ga", 0.5, 0.75, 0.1787], ["Ga", 0.75, 0.5, 0.1787], ["P", 0.125, 0.125, 0.134], ["P", 0.375, 0.375, 0.134], ["P", 0.125, 0.625, 0.134], ["P", 0.375, 0.875, 0.134], ["P", 0.625, 0.125, 0.134], ["P", 0.875, 0.375, 0.134], ["P", 0.625, 0.625, 0.134], ["P", 0.875, 0.875, 0.134], ["Ga", 0.005, 0.004, 0.0852], ["Ga", 0.2499, 0.243, 0.0879], ["Ga", 0.0056, 0.4971, 0.0892], ["Ga", 0.2538, 0.7459, 0.0898], ["Ga", 0.5043, 0.9967, 0.0888], ["Ga", 0.7566, 0.2452, 0.0893], ["Ga", 0.5055, 0.4976, 0.0909], ["Ga", 0.7505, 0.7533, 0.0901], ["P", 0.13, 0.3726, 0.0419], ["P", 0.3771, 0.1145, 0.0433], ["P", 0.1435, 0.8739, 0.0426], ["P", 0.3843, 0.6218, 0.0461], ["P", 0.6335, 0.3744, 0.0469], ["P", 0.8815, 0.1392, 0.0389], ["P", 0.6365, 0.8805, 0.0433], ["P", 0.8853, 0.6347, 0.0488], ["Ga", 0.9825, 0.2918, 0.9911], ["Ga", 0.2943, 0.9601, 0.9954], ["Ga", 0.0104, 0.756, 0.0017], ["Ga", 0.2933, 0.466, 0.0052], ["Ga", 0.5125, 0.2404, 0.0057], ["Ga", 0.77, 0.9988, 0.9961], ["Ga", 0.5114, 0.7478, 0.0036], ["Ga", 0.7577, 0.5118, 0.0091], ["O", 0.1965, 0.1532, 0.6575], ["O", 0.3291, 0.9958, 0.8542], ["O", 0.7855, 0.4963, 0.8983], ["O", 0.8931, 0.4422, 0.9729], ["O", 0.4061, 0.35, 0.9776], ["Hf", 0.8266, 0.3752, 0.7657], ["O", 0.2382, 0.6127, 0.6227], ["O", 0.9009, 0.4061, 0.8286], ["O", 0.0206, 0.8816, 0.9051], ["O", 0.5178, 0.252, 0.5642], ["O", 0.8664, 0.702, 0.5749], ["Al", 0.6263, 0.2954, 0.707], ["O", 0.2741, 0.9017, 0.6492], ["Al", 0.1364, 0.4299, 0.7401], ["O", 0.9526, 0.9542, 0.7868], ["O", 0.2343, 0.3061, 0.7341], ["Al", 0.7695, 0.3765, 0.8621], ["O", 0.2339, 0.7274, 0.5137], ["O", 0.5943, 0.905, 0.5767], ["Al", 0.0137, 0.5182, 0.8346], ["O", 0.0059, 0.5149, 0.5851], ["O", 0.3592, 0.8092, 0.7278], ["O", 0.7632, 0.7482, 0.4953], ["Al", 0.7826, 0.2348, 0.6189], ["Al", 0.261, 0.2959, 0.6407], ["O", 0.9916, 0.3476, 0.7342], ["Hf", 0.1389, 0.1938, 0.5397], ["O", 0.6407, 0.9275, 0.6604], ["O", 0.832, 0.6967, 0.9299], ["O", 0.5844, 0.7243, 0.8713], ["O", 0.8735, 0.175, 0.7977], ["O", 0.527, 0.9542, 0.8939], ["O", 0.1064, 0.8164, 0.7282], ["Hf", 0.6354, 0.8901, 0.8378], ["O", 0.2886, 0.5131, 0.87], ["Al", 0.1636, 0.009, 0.6354], ["Hf", 0.6599, 0.6171, 0.915], ["Al", 0.716, 0.875, 0.7108], ["O", 0.8632, 0.5527, 0.7531], ["O", 0.1301, 0.376, 0.6611], ["O", 0.2668, 0.2277, 0.8944], ["Al", 0.5053, 0.2326, 0.6224], ["Al", 0.7836, 0.0711, 0.76], ["O", 0.8188, 0.3462, 0.5792], ["O", 0.3952, 0.2797, 0.8142], ["O", 0.0419, 0.2007, 0.945], ["O", 0.8051, 0.846, 0.8607], ["O", 0.864, 0.3751, 0.4726], ["Al", 0.8749, 0.2916, 0.5266], ["Al", 0.0054, 0.9483, 0.727], ["O", 0.6367, 0.7283, 0.7269], ["Hf", 0.1338, 0.6862, 0.7742], ["O", 0.9744, 0.0647, 0.8605], ["O", 0.4822, 0.8142, 0.8066], ["Al", 0.3547, 0.2297, 0.7574], ["Hf", 0.0691, 0.547, 0.6439], ["O", 0.6797, 0.9455, 0.7702], ["O", 0.4321, 0.7251, 0.6337], ["O", 0.6154, 0.1364, 0.976], ["Al", 0.8675, 0.8606, 0.9267], ["O", 0.9966, 0.5984, 0.499], ["O", 0.1153, 0.0302, 0.5799], ["O", 0.5026, 0.7182, 0.53], ["O", 0.6882, 0.0653, 0.8464], ["O", 0.6954, 0.5317, 0.5437], ["Al", 0.0854, 0.5015, 0.5362], ["O", 0.1561, 0.1549, 0.8286], ["Hf", 0.3369, 0.6752, 0.5654], ["Hf", 0.3251, 0.9051, 0.791], ["O", 0.308, 0.7433, 0.8934], ["Hf", 0.4697, 0.6691, 0.7478], ["Al", 0.9084, 0.7348, 0.521], ["Al", 0.1924, 0.6079, 0.9131], ["Al", 0.7137, 0.9603, 0.6091], ["Al", 0.9434, 0.8383, 0.6465], ["O", 0.248, 0.2793, 0.5833], ["O", 0.3445, 0.0739, 0.7698], ["O", 0.9056, 0.2036, 0.6518], ["Al", 0.5232, 0.3729, 0.7953], ["O", 0.6862, 0.4373, 0.7226], ["O", 0.4119, 0.3426, 0.6474], ["O", 0.4951, 0.5335, 0.7963], ["O", 0.2835, 0.2591, 0.5024], ["O", 0.9455, 0.1432, 0.5396], ["O", 0.7293, 0.2184, 0.5037], ["Al", 0.6215, 0.1488, 0.5382], ["O", 0.155, 0.5804, 0.7134], ["O", 0.0409, 0.3465, 0.5255], ["O", 0.2509, 0.9948, 0.937], ["O", 0.0326, 0.9685, 0.6668], ["O", 0.4105, 0.8507, 0.9685], ["O", 0.624, 0.6209, 0.9794], ["O", 0.6183, 0.614, 0.4556], ["Al", 0.6352, 0.6442, 0.5124], ["Al", 0.8321, 0.132, 0.853], ["Al", 0.3675, 0.9012, 0.9071], ["O", 0.889, 0.5297, 0.6585], ["O", 0.5079, 0.2491, 0.8984], ["O", 0.3075, 0.6742, 0.7937], ["Al", 0.4891, 0.5676, 0.6402], ["O", 0.5135, 0.5093, 0.8946], ["O", 0.0664, 0.7363, 0.6463], ["Hf", 0.377, 0.3786, 0.9107], ["O", 0.8298, 0.7747, 0.6813], ["O", 0.9969, 0.6787, 0.821], ["O", 0.7139, 0.1128, 0.587], ["O", 0.4473, 0.0891, 0.6311], ["O", 0.5504, 0.0315, 0.5056], ["Hf", 0.6201, 0.1137, 0.9108], ["O", 0.3652, 0.8761, 0.5691], ["O", 0.6551, 0.565, 0.6413], ["O", 0.2666, 0.5054, 0.9486], ["O", 0.4022, 0.8809, 0.4749], ["O", 0.8999, 0.8753, 0.9846], ["O", 0.7774, 0.2381, 0.8907], ["O", 0.1258, 0.1069, 0.4768], ["O", 0.465, 0.4347, 0.4905], ["O", 0.0492, 0.5357, 0.8903], ["O", 0.968, 0.8936, 0.5116], ["Hf", 0.1253, 0.1021, 0.9028], ["Hf", 0.4586, 0.9113, 0.6262], ["Hf", 0.8006, 0.539, 0.5943], ["O", 0.2438, 0.509, 0.54], ["Hf", 0.9846, 0.8554, 0.8422], ["O", 0.675, 0.3617, 0.8148], ["Al", 0.4853, 0.8847, 0.5299], ["O", 0.6459, 0.2652, 0.6505], ["O", 0.4242, 0.577, 0.6956], ["O", 0.0672, 0.6544, 0.9569], ["O", 0.1197, 0.4974, 0.7921], ["O", 0.765, 0.9901, 0.9342], ["Al", 0.3141, 0.1594, 0.8422], ["Al", 0.9653, 0.9934, 0.5593], ["Hf", 0.2525, 0.7351, 0.6752], ["Hf", 0.7651, 0.5997, 0.7008], ["Hf", 0.0445, 0.2163, 0.6903], ["Al", 0.9362, 0.565, 0.9323], ["O", 0.4458, 0.5218, 0.5851], ["O", 0.8436, 0.9854, 0.7154], ["O", 0.8735, 0.9289, 0.6023], ["O", 0.7369, 0.2123, 0.7358], ["Al", 0.0284, 0.104, 0.7993], ["O", 0.159, 0.8533, 0.8122], ["O", 0.4985, 0.294, 0.7422], ["Hf", 0.3853, 0.3842, 0.5434], ["Hf", 0.4161, 0.6333, 0.8507], ["O", 0.0645, 0.0987, 0.7413]]}, "structure_after_r2scan": {"lattice_angstrom": [[10.9, 0.0, 0.0], [0.0, 10.9, 0.0], [0.0, 0.0, 30.504]], "sites_fractional": [["Ga", 0.0106, 0.9928, 0.4563], ["Ga", 0.225, 0.2283, 0.446], ["Ga", 0.9603, 0.4999, 0.4499], ["Ga", 0.2738, 0.7716, 0.4585], ["Ga", 0.4879, 0.0025, 0.4461], ["Ga", 0.7519, 0.2663, 0.4446], ["Ga", 0.5005, 0.505, 0.4393], ["Ga", 0.7275, 0.7373, 0.4368], ["P", 0.1146, 0.3819, 0.4079], ["P", 0.3698, 0.1292, 0.4019], ["P", 0.1277, 0.8689, 0.4084], ["P", 0.3631, 0.6316, 0.4039], ["P", 0.6202, 0.3705, 0.3985], ["P", 0.8745, 0.117, 0.4083], ["P", 0.6198, 0.8865, 0.4003], ["P", 0.8718, 0.6273, 0.3982], ["Ga", 0.9978, 0.2485, 0.3606], ["Ga", 0.2457, 0.9954, 0.3589], ["Ga", 0.0058, 0.7532, 0.358], ["Ga", 0.2449, 0.4998, 0.3596], ["Ga", 0.4965, 0.2469, 0.3555], ["Ga", 0.7537, 0.0036, 0.3577], ["Ga", 0.4948, 0.7489, 0.3582], ["Ga", 0.7474, 0.4971, 0.3555], ["P", 0.125, 0.125, 0.3127], ["P", 0.375, 0.375, 0.3127], ["P", 0.125, 0.625, 0.3127], ["P", 0.375, 0.875, 0.3127], ["P", 0.625, 0.125, 0.3127], ["P", 0.875, 0.375, 0.3127], ["P", 0.625, 0.625, 0.3127], ["P", 0.875, 0.875, 0.3127], ["Ga", 0.0, 0.0, 0.268], ["Ga", 0.25, 0.25, 0.268], ["Ga", 0.0, 0.5, 0.268], ["Ga", 0.25, 0.75, 0.268], ["Ga", 0.5, 0.0, 0.268], ["Ga", 0.75, 0.25, 0.268], ["Ga", 0.5, 0.5, 0.268], ["Ga", 0.75, 0.75, 0.268], ["P", 0.125, 0.375, 0.2233], ["P", 0.375, 0.125, 0.2233], ["P", 0.125, 0.875, 0.2233], ["P", 0.375, 0.625, 0.2233], ["P", 0.625, 0.375, 0.2233], ["P", 0.875, 0.125, 0.2233], ["P", 0.625, 0.875, 0.2233], ["P", 0.875, 0.625, 0.2233], ["Ga", 0.0, 0.25, 0.1787], ["Ga", 0.25, 0.0, 0.1787], ["Ga", 0.0, 0.75, 0.1787], ["Ga", 0.25, 0.5, 0.1787], ["Ga", 0.5, 0.25, 0.1787], ["Ga", 0.75, 0.0, 0.1787], ["Ga", 0.5, 0.75, 0.1787], ["Ga", 0.75, 0.5, 0.1787], ["P", 0.125, 0.125, 0.134], ["P", 0.375, 0.375, 0.134], ["P", 0.125, 0.625, 0.134], ["P", 0.375, 0.875, 0.134], ["P", 0.625, 0.125, 0.134], ["P", 0.875, 0.375, 0.134], ["P", 0.625, 0.625, 0.134], ["P", 0.875, 0.875, 0.134], ["Ga", 0.0027, 0.0046, 0.0846], ["Ga", 0.2476, 0.2439, 0.0872], ["Ga", 0.0043, 0.4964, 0.0889], ["Ga", 0.253, 0.7463, 0.0895], ["Ga", 0.5015, 0.9977, 0.0885], ["Ga", 0.7547, 0.2471, 0.0885], ["Ga", 0.5034, 0.4987, 0.0903], ["Ga", 0.7491, 0.7539, 0.0899], ["P", 0.1245, 0.3708, 0.0407], ["P", 0.3728, 0.1137, 0.0426], ["P", 0.1398, 0.8729, 0.0427], ["P", 0.379, 0.6194, 0.0452], ["P", 0.6282, 0.3739, 0.0457], ["P", 0.8776, 0.1387, 0.0378], ["P", 0.6307, 0.8785, 0.0431], ["P", 0.8803, 0.6313, 0.0486], ["Ga", 0.976, 0.2906, 0.9886], ["Ga", 0.2869, 0.9597, 0.9943], ["Ga", 0.0061, 0.7523, 0.0025], ["Ga", 0.288, 0.4631, 0.0034], ["Ga", 0.5073, 0.2394, 0.0037], ["Ga", 0.7542, 0.004, 0.9957], ["Ga", 0.5039, 0.7473, 0.0025], ["Ga", 0.7506, 0.512, 0.0072], ["O", 0.1795, 0.151, 0.6561], ["O", 0.3074, 0.9907, 0.8535], ["O", 0.7753, 0.497, 0.8967], ["O", 0.8852, 0.4425, 0.9718], ["O", 0.3978, 0.3468, 0.9758], ["Hf", 0.8146, 0.3804, 0.7643], ["O", 0.2289, 0.6217, 0.6223], ["O", 0.8904, 0.4031, 0.8271], ["O", 0.0043, 0.8757, 0.9036], ["O", 0.5053, 0.2575, 0.5633], ["O", 0.8742, 0.7183, 0.5806], ["Al", 0.6118, 0.3062, 0.7051], ["O", 0.2586, 0.906, 0.6464], ["Al", 0.1251, 0.428, 0.739], ["O", 0.9481, 0.9434, 0.7832], ["O", 0.2218, 0.3035, 0.7336], ["Al", 0.7593, 0.3752, 0.8611], ["O", 0.2261, 0.7309, 0.5124], ["O", 0.5807, 0.9134, 0.575], ["Al", 0.0048, 0.5135, 0.834], ["O", 0.9973, 0.5174, 0.5851], ["O", 0.3513, 0.8142, 0.7256], ["O", 0.7573, 0.7576, 0.4972], ["Al", 0.7695, 0.242, 0.6175], ["Al", 0.2487, 0.2916, 0.6399], ["O", 0.9787, 0.3489, 0.7329], ["Hf", 0.1283, 0.2, 0.5379], ["O", 0.6262, 0.9346, 0.6582], ["O", 0.8214, 0.6978, 0.9291], ["O", 0.5667, 0.728, 0.8714], ["O", 0.8593, 0.1676, 0.7948], ["O", 0.5104, 0.9583, 0.8926], ["O", 0.1036, 0.8179, 0.7263], ["Hf", 0.619, 0.8906, 0.8346], ["O", 0.2765, 0.5137, 0.8684], ["Al", 0.1431, 0.0092, 0.6329], ["Hf", 0.6475, 0.6176, 0.9126], ["Al", 0.7023, 0.8796, 0.7077], ["O", 0.854, 0.5573, 0.7523], ["O", 0.1204, 0.3745, 0.6609], ["O", 0.259, 0.2238, 0.8904], ["Al", 0.4939, 0.2372, 0.6213], ["Al", 0.762, 0.0782, 0.7561], ["O", 0.8089, 0.3539, 0.5783], ["O", 0.3841, 0.2842, 0.8141], ["O", 0.034, 0.2006, 0.9419], ["O", 0.7845, 0.8329, 0.8494], ["O", 0.8561, 0.3809, 0.4713], ["Al", 0.8646, 0.3001, 0.5253], ["Al", 0.9896, 0.9438, 0.7222], ["O", 0.6279, 0.7338, 0.7264], ["Hf", 0.1185, 0.6828, 0.7733], ["O", 0.9601, 0.0559, 0.858], ["O", 0.4638, 0.8132, 0.8055], ["Al", 0.3451, 0.2337, 0.7569], ["Hf", 0.0645, 0.5465, 0.6439], ["O", 0.6573, 0.9553, 0.7673], ["O", 0.4278, 0.7316, 0.6314], ["O", 0.6135, 0.1316, 0.9761], ["Al", 0.8644, 0.8579, 0.9319], ["O", 0.9854, 0.6054, 0.5006], ["O", 0.1005, 0.0365, 0.5775], ["O", 0.4939, 0.7246, 0.529], ["O", 0.6766, 0.0627, 0.8463], ["O", 0.7001, 0.5493, 0.5437], ["Al", 0.0766, 0.5074, 0.5362], ["O", 0.1373, 0.1522, 0.8266], ["Hf", 0.3282, 0.6807, 0.5651], ["Hf", 0.3065, 0.9013, 0.7895], ["O", 0.2951, 0.7417, 0.8931], ["Hf", 0.4598, 0.6717, 0.7457], ["Al", 0.9022, 0.7429, 0.5232], ["Al", 0.1829, 0.6067, 0.9119], ["Al", 0.6985, 0.9709, 0.6072], ["Al", 0.923, 0.8243, 0.6359], ["O", 0.2347, 0.2834, 0.5824], ["O", 0.3311, 0.0811, 0.7752], ["O", 0.893, 0.2068, 0.6494], ["Al", 0.5119, 0.3765, 0.7948], ["O", 0.6726, 0.4464, 0.7217], ["O", 0.3975, 0.3421, 0.6466], ["O", 0.4845, 0.5369, 0.7949], ["O", 0.2755, 0.2651, 0.5017], ["O", 0.9338, 0.1522, 0.5363], ["O", 0.7179, 0.2277, 0.5028], ["Al", 0.6092, 0.1569, 0.5364], ["O", 0.1428, 0.5782, 0.7125], ["O", 0.0317, 0.3543, 0.5239], ["O", 0.2387, 0.9942, 0.9366], ["O", 0.0129, 0.9584, 0.6619], ["O", 0.4025, 0.8507, 0.9681], ["O", 0.6162, 0.6208, 0.9775], ["O", 0.6163, 0.6194, 0.4559], ["Al", 0.6282, 0.654, 0.5123], ["Al", 0.821, 0.1289, 0.8504], ["Al", 0.3533, 0.9013, 0.9054], ["O", 0.8831, 0.5339, 0.6589], ["O", 0.5034, 0.2502, 0.9011], ["O", 0.2942, 0.6735, 0.7901], ["Al", 0.484, 0.5772, 0.6386], ["O", 0.5031, 0.5081, 0.8922], ["O", 0.0524, 0.7335, 0.6473], ["Hf", 0.3659, 0.3754, 0.9081], ["O", 0.8147, 0.7788, 0.677], ["O", 0.9845, 0.6722, 0.8206], ["O", 0.6994, 0.1229, 0.5854], ["O", 0.4351, 0.095, 0.6308], ["O", 0.54, 0.0385, 0.5042], ["Hf", 0.6111, 0.1108, 0.9096], ["O", 0.3528, 0.8819, 0.5672], ["O", 0.6503, 0.5699, 0.6399], ["O", 0.2576, 0.5022, 0.947], ["O", 0.3955, 0.8849, 0.4733], ["O", 0.8948, 0.8749, 0.9882], ["O", 0.7698, 0.2354, 0.8887], ["O", 0.1206, 0.1112, 0.4755], ["O", 0.4579, 0.4418, 0.4911], ["O", 0.0392, 0.5327, 0.8898], ["O", 0.9601, 0.9005, 0.5105], ["Hf", 0.1161, 0.1006, 0.8992], ["Hf", 0.4445, 0.9173, 0.6246], ["Hf", 0.7981, 0.5438, 0.5954], ["O", 0.2343, 0.5149, 0.5405], ["Hf", 0.9645, 0.85, 0.8404], ["O", 0.6636, 0.3636, 0.814], ["Al", 0.4738, 0.8911, 0.5285], ["O", 0.6341, 0.2747, 0.6489], ["O", 0.422, 0.5783, 0.6938], ["O", 0.0579, 0.6534, 0.9561], ["O", 0.1097, 0.4939, 0.7912], ["O", 0.7542, 0.9802, 0.934], ["Al", 0.2987, 0.1529, 0.8363], ["Al", 0.9504, 0.004, 0.5568], ["Hf", 0.2333, 0.7453, 0.6754], ["Hf", 0.7563, 0.606, 0.7002], ["Hf", 0.0294, 0.2177, 0.6889], ["Al", 0.9259, 0.5655, 0.9309], ["O", 0.4383, 0.5275, 0.5845], ["O", 0.8279, 0.9889, 0.7141], ["O", 0.8557, 0.9406, 0.5981], ["O", 0.7236, 0.222, 0.7331], ["Al", 0.0137, 0.0945, 0.7958], ["O", 0.1459, 0.8448, 0.8122], ["O", 0.4872, 0.2984, 0.7416], ["Hf", 0.3744, 0.3894, 0.5431], ["Hf", 0.4038, 0.6339, 0.8491], ["O", 0.0504, 0.0945, 0.7376]]}, "definitions": "The barrier for holes is the channel's valence edge less the insulator's, and that for electrons is the insulator's conduction edge less the channel's. By our own rule, the glass's valence edge passes over one filled level for every 20 anions, which in oxides usually puts it 0.2 to 0.7 eV under the highest, and with nitrogen can put it further. Its conduction edge passes over up to as many empty levels that are spread over fewer than ten atoms.", "run_times": ["r²SCAN and HSE06 on the channel's crystal in our DFT code (8 atoms): 15 s on 16 vCPUs (AMD EPYC).", "melt, quench and vibrations of the glass with PET-MAD, 6 runs (108 atoms): 1,012 to 2,528 s each on 4 vCPUs (AMD EPYC, Intel Xeon).", "r²SCAN relaxation of the glass in our DFT code, 6 runs (108 atoms): 90 to 277 s each on 16 vCPUs (AMD EPYC, Intel Xeon).", "levels of the glass in our DFT code, once with HSE06 and twice with dielectric-dependent PBE0, 6 runs (108 atoms): 257 to 540 s each on 16 vCPUs (AMD EPYC, Intel Xeon).", "melt and quench of the insulator on the channel with PET-MAD, 10 runs (235 atoms): 700 to 1,082 s each on 16 vCPUs (AMD EPYC, Intel Xeon).", "r²SCAN relaxation of the stack in our DFT code, 10 runs (235 atoms): 134 to 686 s each on 16 vCPUs (AMD EPYC, Intel Xeon)."]}